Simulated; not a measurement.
{"series": "Core levels after adsorption of the hydrides of C, N, O and F on aminated monoclinic HfO₂(001), with 3.8 bridging NH₂ and 3.8 bridging OH per nm²", "what_changes": "the element", "about": "These values are gathered from the members' own records, and the series may have further members that aren't given here. A pair of members is compared in the methods that have both. The methods disagree on it if two put it in opposite orders, each by more than any stated margin, and it's otherwise too close to tell if one is within that margin. Signs are counted likewise. A percentage is null where the mean size is within the margin. Agreement between methods doesn't show that they're right.", "quantities": [{"quantity": "shift of the named atom's line from the free molecule's, in eV", "methods_and_checks": ["Plane-wave PAW DFT in VASP 6.6.1, as the difference of total energies with and without a core hole, corrected on a surface for the hole's periodic images. Each functional takes the same structure, which r²SCAN+rVV10 in our DFT code relaxed, mostly from a learned potential's proposal. Each element's binding energies are tied to one measured line, so the functionals' agreement on their size shows little, and it's their changes between members that test them. The runs have a frozen core, and on our test molecules r²SCAN's 2p shifts of Al, Si, P and S were on average 6 to 7% larger than all-electron PySCF's, by up to 0.6 eV, and some metals' were off by as large a share or more. A small shift whose initial- and final-state parts nearly cancel can be off by a larger one. A member with unlike atoms of an element gives the sort that its note names. Unless the quantity names an element, that atom can be of another element from one member to the next, as the one that binds comes first. Outside metals each face has its own zero, its vacuum level, so a change of binding energy between faces includes that of their potentials, and spectra wouldn't show it as it stands. Members can differ in their site and coverage, and their own records have the known errors."], "members": [{"member": "NH3", "note": "1s of N in NH3, bonded to 3 H, and to Hf of the surface; counted from free NH3's N bonded to 3 H; its sort is unchecked against measurements", "r²SCAN": -0.49, "HSE06": -0.45, "PBEsol": -0.59}, {"member": "H2O", "note": "1s of O in H2O, bonded to 2 H, and to Hf of the surface; counted from free H2O's O bonded to 2 H; its sort is unchecked against measurements", "r²SCAN": -1.27, "HSE06": -1.26, "PBEsol": -1.39}], "agreement": {"margin": 0.1, "all methods": {"on_each_member's_sign": {"agree": 2, "disagree": 0}, "on_each_pair's_order": {"agree": 1, "disagree": 0}}, "HSE06 against r²SCAN": {"on_each_member's_sign": {"agree": 2, "disagree": 0}, "on_each_pair's_order": {"agree": 1, "disagree": 0}, "mean_difference": 0.025, "mean_absolute_difference_as_percent_of_the_mean_size": 2.8, "mean_absolute_difference_in_changes_between_members_as_percent_of_their_mean_size": 3.8}, "PBEsol against r²SCAN": {"on_each_member's_sign": {"agree": 2, "disagree": 0}, "on_each_pair's_order": {"agree": 1, "disagree": 0}, "mean_difference": -0.11, "mean_absolute_difference_as_percent_of_the_mean_size": 12.5, "mean_absolute_difference_in_changes_between_members_as_percent_of_their_mean_size": 2.6}}}, {"quantity": "shift from the substrate's own line, of a surface atom that the species has changed, in eV", "methods_and_checks": ["Plane-wave PAW DFT in VASP 6.6.1, as the difference of total energies with and without a core hole, corrected on a surface for the hole's periodic images. Each functional takes the same structure, which r²SCAN+rVV10 in our DFT code relaxed, mostly from a learned potential's proposal. Each element's binding energies are tied to one measured line, so the functionals' agreement on their size shows little, and it's their changes between members that test them. The runs have a frozen core, and on our test molecules r²SCAN's 2p shifts of Al, Si, P and S were on average 6 to 7% larger than all-electron PySCF's, by up to 0.6 eV, and some metals' were off by as large a share or more. A small shift whose initial- and final-state parts nearly cancel can be off by a larger one. A member with unlike atoms of an element gives the sort that its note names. Unless the quantity names an element, that atom can be of another element from one member to the next, as the one that binds comes first. Outside metals each face has its own zero, its vacuum level, so a change of binding energy between faces includes that of their potentials, and spectra wouldn't show it as it stands. Members can differ in their site and coverage, and their own records have the known errors."], "members": [{"member": "NH3", "note": "4f7/2 of surface Hf bonded to 5 O and N, and to N of the species; its sort is unchecked against measurements", "r²SCAN": -0.18, "HSE06": -0.19, "PBEsol": -0.17}, {"member": "H2O", "note": "4f7/2 of surface Hf bonded to 5 O and N, and to O of the species; its sort is unchecked against measurements", "r²SCAN": -0.12, "HSE06": -0.12, "PBEsol": -0.11}], "agreement": {"margin": 0.1, "all methods": {"on_each_member's_sign": {"agree": 2, "disagree": 0}, "on_each_pair's_order": {"agree": 0, "disagree": 0, "too_close_to_tell": 1}}, "HSE06 against r²SCAN": {"on_each_member's_sign": {"agree": 2, "disagree": 0}, "on_each_pair's_order": {"agree": 0, "disagree": 0, "too_close_to_tell": 1}, "mean_difference": -0.005, "mean_absolute_difference_as_percent_of_the_mean_size": 3.3, "mean_absolute_difference_in_changes_between_members_as_percent_of_their_mean_size": null}, "PBEsol against r²SCAN": {"on_each_member's_sign": {"agree": 2, "disagree": 0}, "on_each_pair's_order": {"agree": 0, "disagree": 0, "too_close_to_tell": 1}, "mean_difference": 0.01, "mean_absolute_difference_as_percent_of_the_mean_size": 6.7, "mean_absolute_difference_in_changes_between_members_as_percent_of_their_mean_size": null}}}]}